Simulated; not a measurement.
{"formula": "AgZn(SO4)2", "space_group": "C2/m", "property": "magnetic ground state among collinear orders", "method": {"name": "r²SCAN", "program": "dft", "known_error": "On insulators without a U in our tests, it told rightly whether a magnet has a net moment or is an antiferromagnet in 124 of 135, missed measured ordered moments by 0.4 μB on average, and gave an order to 9 of 22 that really have none. Its competing phases and elements may have used one too. Put on one zero, their energies agreed within 0.13 meV per atom in nine of ten, but about one magnetic run in fifty ended in another state."}, "notes": ["The moments are spins alone, and a site's is that within a sphere whose radius is about 0.4 of its atom's shortest bond.", "A label such as O2 counts that element's sites, in the structure's order."], "caution": "Some of these results are doubtful; see the notes after them.", "structure": {"cell": {"a": 8.066, "b": 5.295, "c": 6.884, "beta": 92.79}, "sites": [["Ag", "2a", 0, 0, 0], ["Zn", "2c", 0, 0, 0.5], ["S", "4i", 0.3478, 0, 0.2678], ["O", "4i", 0.2392, 0, 0.4307], ["O", "4i", 0.2575, 0, 0.075], ["O", "8j", 0.0443, 0.2711, 0.7226]], "relaxed_in": "r²SCAN", "starting_structure": "a calculated one, made by putting other elements into a structure from the Materials Project or the Crystallography Open Database and relaxing it with the learned potential PET-OMat"}, "values": {"magnetic_order": "antiferromagnetic", "kind_of_order_is_decided_in_this_method": true, "net_moment_μB_per_formula_unit": 0.0, "site_moments_μB": {"Ag": [0.45, -0.45], "O2": [0.08, -0.08], "O3": 0.0}, "list_of_orders": [{"order": "the ground state's order (spins opposed in half of the Ag–Ag pairs at 4.82 Å and none at 6.88 Å)", "energy_meV_per_magnetic_atom": -19.2}, {"order": "spins opposed in half of the Ag–Ag pairs at 4.82 Å and all at 6.88 Å", "energy_meV_per_magnetic_atom": -18.6}, {"order": "spins opposed in all of the Ag–Ag pairs at 4.82 Å and all at 6.88 Å", "energy_meV_per_magnetic_atom": -16.8}, {"order": "spins opposed in all of the Ag–Ag pairs at 4.82 Å and none at 6.88 Å", "energy_meV_per_magnetic_atom": -15.9}, {"order": "parallel spins", "energy_meV_per_magnetic_atom": 0}]}, "ground_state": {"method": "r²SCAN", "program": "dft", "energy_above_hull_meV_per_atom": 7}, "notes_on_the_results": {"notes": ["By their coarse meshes of k-points, the list's energies can be several meV off.", "Spins are opposed in half of the Ag–Ag pairs at 4.82 Å and in all at 5.30 Å. The spins form alternating (110) layers, 4.4 Å apart.", "This is the lowest state found from seven collinear starts. The list's distances and energies, per Ag, are from rougher runs with fewer k-points, on the structure relaxed from parallel spins. With the full k-points, and relaxed only where that promised a gain, this state lies 18.9 meV per Ag below parallel spins. Relaxing this order promised next to no gain, so its structure is the one to which the parallel start relaxed. The list leaves out further states, from +0.8 up.", "Without a U, the gap in r²SCAN of a compound with moments on an open d shell can be several times too narrow."]}}